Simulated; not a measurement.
{"material": "amorphous Ge₅₀Zn₄₀Al₁₀ oxide", "nominal_atomic_percent": {"Al": 3.92, "Ge": 19.61, "O": 60.78, "Zn": 15.69}, "how_its_cells_were_made": "The learned potential PET-MAD-S 1.6 cooled 6 melts of about 102 atoms (starting temperature 2900 to 3600 K) at 64 to 80 K/ps, with its pressure corrected to DFT's, to 45% of their starting temperature, and then to 300 K in a few ps. VASP, in r²SCAN+rVV10 without spin, then relaxed each glass's atoms and volume at 0 K. Springs kept the hot anions from pairing. So fast a quench leaves more disorder than a real glass has, and the composition may really crystallise or unmix.", "cell": "Number 6 of 6. One cell's values scatter about the glass's.", "atoms_in_the_cell": {"Al": 4, "Ge": 20, "O": 62, "Zn": 16}, "structure": {"method": "A learned potential's quench, last relaxed in r²SCAN+rVV10 by our DFT code.", "cubic_cell_side_angstrom": 10.74, "positions_angstrom": {"Al": [[7.69, 8.5, 9.12], [2.28, 4.34, 3.97], [2.25, 1.81, 5.26], [2.05, 6.79, 6.02]], "Ge": [[2.84, 1.59, 2.12], [0.99, 9.41, 4.56], [9.02, 5.53, 9.27], [1.5, 10.36, 9.89], [1.26, 5.06, 8.73], [9.01, 8.64, 3.56], [9.43, 0.26, 8.82], [5.92, 8.03, 3.58], [5.17, 7.81, 0.43], [0.82, 3.55, 1.29], [8.38, 3.64, 1.44], [5.47, 1.91, 5.97], [2.8, 5.91, 0.35], [7.97, 0.93, 2.69], [4.55, 3.64, 8.42], [5.23, 3.47, 2.87], [8.01, 2.81, 4.87], [8.05, 5.75, 3.64], [4.44, 0.3, 8.8], [5.05, 5.81, 6.94]], "O": [[7.34, 8.95, 4.05], [4.74, 1.77, 7.77], [5.46, 3.15, 9.85], [7.86, 4.62, 4.96], [9.99, 9.37, 4.83], [4.43, 2.3, 1.73], [2.48, 6.28, 9.4], [2.26, 2.43, 3.5], [1.87, 6.05, 4.48], [3.62, 6.86, 6.88], [10.68, 5.73, 9.8], [0.27, 0.8, 9.38], [7.04, 9.27, 7.71], [6.29, 0.37, 2.71], [9.53, 10.71, 7.11], [3.81, 8.64, 10.49], [4.75, 8.72, 4.67], [2.08, 4.33, 0.27], [1.0, 5.86, 7.12], [0.31, 3.57, 8.31], [5.22, 5.4, 8.66], [1.54, 9.12, 8.68], [0.95, 4.55, 2.72], [8.52, 7.07, 8.58], [1.04, 9.76, 0.68], [9.64, 2.79, 5.81], [7.97, 4.67, 10.45], [8.88, 5.19, 2.24], [1.49, 8.6, 3.19], [2.14, 7.0, 1.45], [9.01, 10.26, 2.37], [8.94, 9.63, 9.85], [6.1, 2.7, 4.25], [5.95, 0.17, 5.85], [6.44, 6.41, 3.25], [5.65, 0.21, 10.06], [4.83, 4.03, 6.61], [7.11, 2.5, 6.47], [3.47, 10.68, 2.2], [1.88, 3.54, 5.53], [6.49, 4.09, 1.8], [2.81, 3.77, 8.56], [1.9, 1.14, 6.89], [1.71, 8.57, 5.94], [4.1, 9.66, 7.77], [9.99, 3.32, 0.68], [3.99, 4.54, 3.4], [9.78, 7.8, 2.22], [8.61, 2.68, 3.09], [3.98, 1.44, 5.08], [7.8, 1.86, 1.02], [5.21, 8.53, 2.02], [8.94, 6.95, 4.61], [2.92, 0.71, 9.66], [6.29, 6.82, 6.29], [8.29, 0.91, 4.6], [1.51, 1.91, 1.05], [4.61, 6.08, 0.55], [8.74, 4.8, 7.68], [1.15, 0.42, 4.61], [6.69, 7.85, 10.4], [8.35, 1.61, 8.95]], "Zn": [[5.19, 0.31, 1.18], [0.26, 4.11, 6.34], [1.63, 2.18, 8.44], [10.17, 0.9, 5.45], [2.6, 8.94, 1.63], [7.77, 10.46, 6.28], [2.16, 10.06, 7.08], [8.73, 2.92, 7.65], [9.91, 9.28, 0.9], [4.95, 10.67, 4.11], [5.53, 8.88, 6.53], [6.84, 1.83, 10.1], [0.78, 6.68, 2.86], [8.17, 6.29, 6.52], [3.16, 7.98, 8.71], [6.03, 4.85, 10.65]]}}, "density": {"method": "The volume that VASP's r²SCAN+rVV10 gave after the learned potential's quench.", "known_error": "It was 4% from the measured density (root mean square) in 45 oxide glasses and dense films.", "g_per_cm3": 4.82}, "thermal_conductivity": {"method": "Calculated by the harmonic theory of Allen and Feldman, in r²SCAN+rVV10 without spin, by our plane-wave PAW DFT code. That relaxed the cell's atoms again at its volume, to 0.003 eV/Å, and found its force constants by perturbation theory, at 500 eV and Γ. They were interpolated to 4×4×4 wavevectors, with the long-ranged forces of the Born charges. A mode's diffusivity sums its couplings to the others by the heat flux, and we gave that sum's delta function a Gaussian's standard deviation of 1.1 meV, which is four spacings of the lower half of the modes. The modes have Bose–Einstein statistics, and the structure is frozen at every temperature. Anharmonicity, the long free paths of sound waves, any electrons' heat and a film's interfaces are left out.", "known_error": "It usually reads low, and it failed its check on films. For about 55 bulk oxide glasses at room temperature, it gave a median 0.8 of the measured value, and 0.65 to 1.1 for eight in ten. About a quarter of those were measured as diffusivities, which we multiplied by our own heat capacities. For 19 oxide and nitride films the median was 0.8 too, but that range was 0.5 to 1.6, and it predicted the changes between one laboratory's films no better than assuming none. In–Zn and In–Ga–Zn oxides read 0.45 to 0.75, and no oxide of Hf or Zr could be checked. Other temperatures are nearly unchecked, and the cold values can be much lower still, as Si₃N₄'s was at 100 K.", "at_300_k_w_per_m_k": 0.732, "along_x_y_and_z_at_300_k_w_per_m_k": [0.714, 0.812, 0.669], "by_temperature_w_per_m_k": {"100 K": 0.412, "150 K": 0.544, "200 K": 0.631, "250 K": 0.69, "300 K": 0.732, "400 K": 0.785, "500 K": 0.815, "600 K": 0.833}}, "dielectric_response": {"method": "Perturbation theory in r²SCAN+rVV10 by our DFT code, on a shifted 2×2×2 mesh, with the ions' part from the harmonic modes at Γ. One soft mode can dominate that part in a cell.", "known_error": "These weren't themselves checked against measurements. In 356 oxide cells both constants were a median 2% above those of a method in VASP, whose static constant erred by about 25% against measured oxides. That one was 1.6 to 1.8 times too high for five of nine films with much La or Zr, and only 0.4 to 0.6 of the four highest measured constants, those of Nb₂O₅, SrTa₂O₆, LaLuO₃ and a bismuth borate.", "electronic_dielectric_constant": 3.42, "static_dielectric_constant": 10.9, "mean_born_charges_e": {"Al": 2.88, "Ge": 3.44, "O": -1.86, "Zn": 2.19}}, "run_times": ["r²SCAN+rVV10 relaxation, perturbation theory with a field and Allen–Feldman sums in our DFT code (102 atoms): 575 s on 16 vCPUs (AMD EPYC)."]}